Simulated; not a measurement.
{"formula": "CaTa4O11", "space_group": "P6_322", "property": "the electronic and static permittivities, Born charges and optical vibrations at Γ", "method": {"name": "the dielectric response, starting from the crystal as relaxed in PBE+D3", "program": "our DFT code", "run_in": "PBE+D3", "as_run": ["Our DFT code calculated the response to a field and the vibrations at Γ by perturbation theory in PBE+D3, for the relaxed crystal."], "by_quantity": ["birefringence: PBE+D3, of the electrons alone, at long wavelengths; in size", "refractive index: PBE+D3, of the electrons alone, at long wavelengths"], "in_general": "Perturbation theory gives the electronic permittivity and, except in most magnets, the Born charges. Where it can't take the ground state's functional, another stands in. Harmonic vibrations give the ions' part. Against measurements, r²SCAN's electronic permittivity was typically 5% off (HSE06's 2%), at worst 31% high or 66% low, and the top frequency 3%. Across 120 crystals, r²SCAN's static permittivity was typically 4% off below 20, and 21% above. Our DFT code gives the electrons' response and force constants. A repeat uses VASP. Our own scripts take slopes where runs give only forces or Berry phases, impose symmetry and sum rules, find the modes, and apply Gonze and Lee's formulas."}, "notes": ["Our DFT code calculated the response to a field and the vibrations at Γ by perturbation theory in PBE+D3, for the relaxed crystal."], "structure": {"cell": {"a": 6.241, "c": 12.319}, "sites": [["Ca", "2c", "1/3", "2/3", 0.25], ["Ta", "2d", "1/3", "2/3", 0.75], ["Ta", "6g", 0.6415, 0, 0], ["O", "4f", "1/3", "2/3", 0.0348], ["O", "6g", 0.2457, 0, 0], ["O", "12i", 0.0541, 0.4316, 0.6562]], "relaxed_in": "PBE+D3", "starting_structure": "a measured one from the Crystallography Open Database"}, "values": {"electronic_permittivity": 5.14, "static_permittivity": 41.7, "refractive_index": 2.268, "birefringence": 0.066, "lowest_optical_vibration_at_Γ_in_cm⁻¹": 60, "highest_vibration_at_Γ_without_the_longitudinal_shift_in_cm⁻¹": 880, "highest_vibration_at_Γ_with_the_longitudinal_shift_in_cm⁻¹": 886}, "notes_on_the_results": {"notes": ["Electronic permittivity ε∞, with the ions held: 5.04 in the plane of a and b and 5.34 along c, with a mean of 5.14. Well below the gap and above the vibrations, the mean gives a refractive index of 2.268, and the birefringence is 0.066, with the higher index for a field along c.", "Born charges in e, as means over directions: Ca +2.56, Ta1 +7.62 (principal values +6.34, +6.34 and +10.16), Ta2 +7.15 (principal values +6.17, +6.82 and +8.46), O1 −2.74 (principal values −3.37, −3.37 and −1.48), O2 −2.91 (principal values −5.57, −2.20 and −0.96), O3 −2.90 (principal values −5.70, −1.98 and −1.03).", "Static permittivity, with the ions free and the cell held: 35.0 in the plane of a and b and 55.1 along c, with a mean of 41.7. Of the 36.5 that the ions add to the mean, 7.24 comes from the vibration at 108 cm⁻¹ (kinetic energy 58% Ta, 23% Ca and 18% O), 6.81 from that at 163 cm⁻¹ (46% Ca, 41% O and 13% Ta) and 4.38 from that at 114 cm⁻¹ (54% Ta, 36% Ca and 10% O). The polar vibrations' mean frequency, weighted by what each adds and taken over inverse squares, is 156 cm⁻¹.", "Optical vibrations at Γ, without the longitudinal shift, run from 60 to 880 cm⁻¹, and number 93. The lowest one's kinetic energy is 91% Ta, and the highest one's 100% O. With the field that a long polar wave brings, the highest frequency in any direction is 886 cm⁻¹."]}, "run_times": {"this_calculation": ["Our DFT code, PBE+D3 DFPT Γ-point phonons, permittivity and Born charges with their ground state (32 atoms, 32 k-points, 144-point k-mesh for the field's response in a reduced basis): 7.3 min on 16 vCPUs (AMD EPYC)."]}}